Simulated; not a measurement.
{"material": "amorphous As₁₈Ge₁₄Ga₆Se₆₂", "nominal_atomic_percent": {"As": 18.0, "Ga": 6.0, "Ge": 14.0, "Se": 62.0}, "how_its_cells_were_made": "A learned potential (a NEP) cooled 6 melts of about 100 atoms (starting temperature 1200 K) at 0.7 K/ps, under 0.3 GPa, and another, PET-MAD, annealed them. VASP, in r²SCAN+rVV10 without spin, then relaxed each glass's atoms and volume at 0 K. The melts were cooled under a load, which was chosen to bring six trial glasses near their measured densities. So fast a quench leaves more disorder than a real glass has, and the composition may really crystallise or unmix.", "cell": "Number 2 of 6. One cell's values scatter about the glass's.", "atoms_in_the_cell": {"As": 18, "Ga": 6, "Ge": 14, "Se": 62}, "structure": {"method": "A learned potential's quench, last relaxed in r²SCAN+rVV10 by our DFT code.", "cubic_cell_side_angstrom": 14.241, "positions_angstrom": {"As": [[8.99, 6.95, 10.58], [14.21, 3.55, 5.97], [4.63, 13.11, 11.03], [12.74, 8.51, 8.65], [13.41, 6.25, 7.7], [11.4, 11.74, 12.85], [13.89, 2.9, 0.56], [5.28, 1.27, 11.2], [1.25, 10.96, 7.87], [13.72, 6.33, 1.69], [2.74, 1.24, 13.33], [8.55, 1.92, 0.52], [9.24, 9.34, 8.23], [12.15, 9.27, 0.98], [10.61, 0.85, 13.63], [9.75, 13.19, 8.32], [4.59, 10.17, 13.15], [6.82, 1.24, 4.72]], "Ga": [[8.55, 3.17, 11.05], [5.29, 6.8, 12.39], [8.75, 8.54, 0.21], [4.15, 12.82, 4.78], [6.52, 13.53, 1.76], [12.0, 11.49, 6.65]], "Ge": [[7.14, 11.39, 3.71], [2.7, 6.76, 0.64], [6.19, 7.51, 6.57], [1.24, 10.22, 0.05], [2.95, 4.33, 12.53], [6.34, 4.4, 5.02], [13.06, 2.95, 2.92], [10.12, 11.31, 2.1], [13.76, 13.32, 0.17], [3.21, 9.38, 5.54], [11.55, 4.66, 9.79], [3.52, 13.88, 8.24], [11.93, 0.68, 5.75], [3.1, 5.76, 5.95]], "Se": [[4.89, 0.46, 3.2], [2.53, 11.42, 12.72], [4.74, 4.83, 11.09], [1.65, 12.84, 9.34], [5.27, 8.59, 4.68], [7.32, 8.1, 2.11], [2.1, 3.9, 7.07], [10.04, 13.5, 11.89], [12.41, 5.19, 3.32], [8.95, 10.92, 14.22], [0.95, 0.89, 0.96], [13.91, 4.83, 9.6], [9.02, 10.52, 10.35], [0.24, 11.68, 1.68], [11.2, 10.03, 11.2], [6.96, 0.39, 13.94], [13.71, 12.93, 12.17], [4.99, 6.22, 0.5], [12.58, 12.86, 4.79], [7.87, 6.08, 5.73], [11.04, 6.15, 11.54], [13.44, 8.44, 2.82], [2.68, 8.98, 1.45], [5.49, 12.68, 8.84], [11.13, 2.05, 3.96], [1.54, 6.23, 12.88], [2.97, 0.2, 6.07], [10.76, 2.5, 10.24], [1.62, 7.56, 5.48], [13.49, 1.65, 7.3], [5.71, 11.28, 1.85], [11.62, 13.87, 1.17], [6.2, 12.06, 5.76], [13.7, 8.98, 13.32], [2.51, 11.13, 4.14], [12.33, 2.48, 13.07], [5.95, 2.6, 6.51], [6.17, 11.87, 12.34], [9.45, 11.31, 6.68], [4.57, 6.24, 7.75], [6.86, 8.97, 8.36], [12.09, 12.78, 8.67], [3.76, 3.1, 0.18], [4.32, 5.07, 4.01], [9.75, 0.74, 6.73], [4.28, 8.66, 11.33], [11.07, 5.57, 7.64], [8.62, 13.24, 3.1], [1.51, 2.56, 11.8], [7.46, 1.21, 10.24], [3.52, 10.15, 7.73], [8.62, 9.43, 3.57], [7.9, 5.06, 9.67], [3.88, 1.75, 9.29], [10.83, 7.37, 0.48], [1.64, 5.47, 2.34], [8.42, 3.81, 13.41], [12.77, 9.26, 6.37], [0.46, 9.54, 9.65], [7.76, 7.06, 12.72], [0.8, 2.33, 4.04], [7.5, 3.15, 3.37]]}}, "density": {"method": "The volume that VASP's r²SCAN+rVV10 gave after the learned potential's quench.", "known_error": "It was about 4% under the measured density in 32 chalcogenide glasses and films.", "g_per_cm3": 4.42}, "thermal_conductivity": {"method": "Calculated by the harmonic theory of Allen and Feldman, in r²SCAN+rVV10 without spin, by our plane-wave PAW DFT code. That relaxed the cell's atoms again at its volume, to 0.003 eV/Å, and found its force constants by perturbation theory, at 420 eV and Γ. They were interpolated to 4×4×4 wavevectors, with the long-ranged forces of the Born charges. A mode's diffusivity sums its couplings to the others by the heat flux, and we gave that sum's delta function a Gaussian's standard deviation of 0.4 meV, which is four spacings of the lower half of the modes. The modes have Bose–Einstein statistics, and the structure is frozen at every temperature. Anharmonicity, the long free paths of sound waves, any electrons' heat and a film's interfaces are left out.", "known_error": "It usually reads low, and it failed its check on changes. For about 35 chalcogenide glasses and films at room temperature, it gave a median of about 0.75 of the measured value, and 0.6 to 1.15 for eight in ten. Most bulk selenides read about 0.7, as did Ge₂Sb₂Te₅, the best-measured film, while one laboratory's films and two Te-rich glasses mostly read high. It followed the changes among bulk Ge–Ga–Se glasses, but among like tellurides it did worse than assuming none. Other temperatures are unchecked, and many such glasses soften or crystallise below 600 K.", "at_300_k_w_per_m_k": 0.164, "along_x_y_and_z_at_300_k_w_per_m_k": [0.155, 0.202, 0.134], "by_temperature_w_per_m_k": {"100 K": 0.145, "150 K": 0.155, "200 K": 0.16, "250 K": 0.162, "300 K": 0.164, "400 K": 0.165, "500 K": 0.166, "600 K": 0.166}}, "dielectric_response": {"method": "Perturbation theory in r²SCAN+rVV10 by our DFT code, on one shifted k-point, with the ions' part from the harmonic modes at Γ. One soft mode can dominate that part in a cell.", "known_error": "These weren't checked against measurements, and defect levels in a quenched cell's gap can inflate them. In 99 chalcogenide cells the electronic constant was a median 6% above that of a method in VASP, and the static one 9%.", "electronic_dielectric_constant": 7.6, "static_dielectric_constant": 11.2, "mean_born_charges_e": {"As": 1.58, "Ga": 2.41, "Ge": 2.48, "Se": -1.25}}, "run_times": ["r²SCAN+rVV10 relaxation, perturbation theory with a field and Allen–Feldman sums in our DFT code (100 atoms): 3,162 s on 16 vCPUs (AMD EPYC)."]}